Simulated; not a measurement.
{"formula": "In8As7P", "space_group": "F-43m", "property": "surface energy and band edges", "of": {"face": "(3 1 1)", "terminations": ["In (out of 4 In), with As3P at 1.35 Å beneath it as cut", "3 In (out of 4 In), with 4 As at 0.45 Å beneath it as cut"]}, "method": {"name": "r²SCAN+rVV10 on a slab", "program": "dft"}, "notes": ["The cut shares one plane's atoms unevenly between the two sides, and a face that ends in a whole plane can have very different values.", "The cut breaks 9.0 In–As (2.62 to 2.64 Å) and 0.8 In–P (2.58 Å) bonds per nm², for the two new faces together.", "The slab's two sides differ, so its energy and stress are their means, and any pair of numbers is in the order of the terminations.", "The slab is bare and stoichiometric. A learned potential (PET-OMat) chose its cut."], "caution": "Some of these results are doubtful; see the notes after them.", "values": {"mean_surface_energy_J_per_m2": null, "ionisation_energy_eV": null, "electron_affinity_eV": null}, "structure": {"cell": {"a": 12.114}, "sites": [["In", "16e", 0.1251, 0.1251, 0.1251], ["In", "16e", 0.6228, 0.6228, 0.6228], ["As", "4a", 0, 0, 0], ["As", "24g", 0.5004, 0.25, 0.25], ["P", "4b", 0.5, 0.5, 0.5]], "relaxed_in": "r²SCAN+rVV10", "starting_structure": "an ordered model of a disordered alloy, made by putting other elements into a structure from the Materials Project or the Crystallography Open Database and relaxing it with the learned potential PET-OMat", "slab": {"atoms": 80, "thickness_A": 18.3, "surface_cell": {"a": 8.57, "b": 14.84, "gamma": 106.8}}}, "ground_state": {"method": "r²SCAN+rVV10", "program": "dft", "energy_above_hull_meV_per_atom": 2, "magnetic_order": "none"}, "notes_on_the_results": {"notes": ["As cut, the slab seems to have an electric field inside, from a polar cut or from charge that passes between its sides, and it wasn't relaxed. Another termination of this face needn't have one. Such a field tilts a slab's levels, and makes its energy depend on its thickness. So its figures are unreliable, and none is given as a value.", "The remaining notes are on the crystal's structure and ground state.", "In r²SCAN+rVV10, a gap as narrow as this crystal's is often half the real one, or less."], "on_the_method": {"known_error": "None applies, since it gives no value."}}, "run_times": {"this_property": ["The learned potential PET-OMat, first guess at the structure, which DFT may not use (16 atoms): 8 s on 4 vCPUs (AMD EPYC).", "The learned potential PET-OMat, screening and relaxations of candidate slabs, 4 runs (at most 128 atoms): from 46 s (1 face) to 2.9 min (7 faces) on 16 vCPUs, summing to 6.2 min.", "r²SCAN+rVV10 single point, 19 runs: from 23 s (32 atoms, 16 k-points, cell with vacuum) to 5.3 min (80 atoms, 28 k-points, cell with vacuum) on 16 vCPUs (AMD EPYC), summing to 34 min.", "r²SCAN+rVV10 single point, 5 runs: from 38 s (32 atoms, 4 k-points, cell with vacuum) to 64 s (16 atoms, 80 k-points) on 4 vCPUs (AMD EPYC), summing to 4.1 min.", "r²SCAN+rVV10 relaxation in a fixed cell, 4 runs (cell with vacuum): from 33 s (32 atoms, 9 k-points, 4 steps) to 1.8 min (80 atoms, 6 k-points, 5 steps) on 16 vCPUs (AMD EPYC), summing to 4.1 min.", "r²SCAN+rVV10 single point with band energies, 2 runs (cell with vacuum): 1.8 min (48 atoms, 16 k-points, bands at 16 k-points) and 4.2 min (80 atoms, 12 k-points, bands at 14 k-points) on 16 vCPUs (AMD EPYC).", "r²SCAN+rVV10 single point with band energies (16 atoms, 4×4×4 k-mesh, bands at 1 k-point): 16 s on 4 vCPUs (AMD EPYC).", "HSE06 single point (16 atoms, 4×4×4 k-mesh): 41 s on 16 vCPUs (AMD EPYC).", "HSE06 single point with band energies (16 atoms, 4×4×4 k-mesh, bands at 2 k-points): 91 s on 16 vCPUs (AMD EPYC).", "HSE06 single point, 2 runs (4 k-points, cell with vacuum): 14 min (32 atoms) and 46 min (48 atoms) on 16 vCPUs (AMD EPYC).", "Together these used 30 vCPU-hours.", "These runs were for 6 cuts of its faces together."]}}